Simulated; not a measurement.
{"formula": "Ca3SiO", "space_group": "Imma", "property": "point defect", "of": {"defect": "interstitial O"}, "method": {"name": "HSE06 supercell at one k-point, with the atoms held where r²SCAN left them after a search in PBEsol, and corrected for its size", "program": "VASP 6.6.1, with our DFT code for the band gap and the permittivities, and pydefect 0.10.1 for the correction", "known_error": "This sort of defect wasn't checked systematically, but donors' levels deeper than 0.1 eV were 0.3 eV from measured ones on average, and anion vacancies' 0.5 eV."}, "notes": ["Charges from 0 to −2 were calculated, in a supercell of 60 atoms whose images lie 11.5 Å apart. There, at one mean-value k-point, away from Γ, VASP relaxed nine defect structures with PBEsol, and then, with r²SCAN, the best at each charge that the defect held. A relaxation stops, often at its first step in the second functional, once it is predicted to gain under 4 meV more in the first or 8 meV in the second, and that gain is counted. One that runs out of steps may have up to 50 meV left. The size correction (after Kumagai and Oba) uses a static permittivity of 28 to 32 by axis, from our DFT code's perturbation theory with r²SCAN. That functional gives this crystal a direct gap of only 0.30 eV, so the permittivity is a rough one, from a coarse k-mesh that avoids the points of high symmetry.", "VASP then ran HSE06 on one of the defect's structures and on the perfect cell, with the atoms held. Those are the states that were stable in r²SCAN or might become so, and the hybrid hasn't tested any other charge. The valence-band top is the perfect cell's highest level, moved by r²SCAN's step from its k-point to the true top, and the gap of 0.6 eV is HSE06's by our DFT code.", "Only its likeliest places were calculated, so a lower one may have been missed. Only the nearest neighbours are listed, so longer bonds may be left out.", "The remaining notes are on the crystal's structure and ground state.", "A measured crystal that otherwise matches it is reported with a distortion to a lower symmetry, which the calculated one lacks."], "caution": "Some of these results are doubtful; see the notes after them.", "structure": {"cell": {"a": 6.636, "b": 9.387, "c": 6.659}, "sites": [["Ca", "4e", 0, 0.25, 0.0361], ["Ca", "8g", 0.25, 0.5184, 0.25], ["Si", "4e", 0, 0.25, 0.501], ["O", "4a", 0, 0, 0]], "relaxed_in": "r²SCAN", "starting_structure": "a calculated one from the Materials Project"}, "values": {"host_band_gap_eV": 0.59, "stable_charges": [0], "further_charges_may_be_stable": true, "transition_levels": []}, "ground_state": {"method": "r²SCAN", "program": "our DFT code", "energy_above_hull_meV_per_atom": 0, "magnetic_order": "none"}, "notes_on_the_results": {"notes": ["The defect is neutral at every Fermi level, with no level found in the gap. No positive state was found to be stable in the gap. No negative state was found to be stable in the gap.", "Counting from the valence-band top, the study from r²SCAN's energies, in the same gap, has no level in the gap.", "At a charge of 0, it has 1 Si at 1.78 Å.", "At a charge of 0 at least one starting structure didn't settle, or rearranged the whole cell, and is left out. No run was made at a positive charge, since the search stops where PBEsol shows no level of the defect's own for more holes, so such a state isn't ruled out.", "The remaining notes are on the crystal's structure and ground state.", "In r²SCAN, a gap as narrow as this crystal's is often half the real one, or less."]}, "run_times": {"this_property": ["Our DFT code, r²SCAN single point (10 atoms, 48 k-points): 4 s on 4 vCPUs (AMD EPYC).", "Our DFT code, HSE06 single point (10 atoms, 4×4×4 k-mesh): 19 s on 16 vCPUs (AMD EPYC).", "Our DFT code, r²SCAN single point with band energies (10 atoms, 108 k-points, bands at 4 k-points): 10 s on 4 vCPUs (AMD EPYC).", "Our DFT code, r²SCAN DFPT permittivity and Born charges with their ground state (10 atoms, 48 k-points): 64 s on 16 vCPUs (AMD EPYC).", "Our DFT code, r²SCAN DFPT Γ-point phonons with their ground state (10 atoms, 48 k-points): 5.3 min on 16 vCPUs (AMD EPYC).", "pydefect, finite-size charge corrections, 5 runs: 2 s each on 4 vCPUs (AMD EPYC), summing to 10 s.", "Its runs, timed or not, include those on the perfect crystal, and the semilocal search for the defect's structures."]}}